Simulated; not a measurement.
{"formula": "Cu3VTe3Se", "space_group": "R3m", "property": "large polarons", "method": {"name": "r²SCAN, by Fröhlich's model and Feynman's solution of it, from the band masses, the Born charges and the vibrations at Γ", "program": "dft", "known_error": "In our tests on six simple semiconductors and halides, the electrons' coupling lay within 20% of the value that follows from measurements in five (listed by Devreese, arXiv:cond-mat/0004497) and was half of it in CuCl (whose measured phonon we took from memory), and holes, edges of d or f bands and compounds of Pb, Bi or Po weren't tested."}, "notes": ["Spin–orbit coupling is left out. Where an edge is made of the levels of Te or Se, other than s levels, it can change that carrier's mass severalfold, and the other values change with the mass.", "Masses are in electron masses, at the polar phonons' energy from each band edge, and α is the Fröhlich coupling. The model leaves out short-range forces, which can trap a carrier whatever its α.", "Here k is in the reciprocal vectors of the cell that is given.", "The remaining notes are on the crystal's structure and ground state.", "r²SCAN puts Cu's and Ag's filled d levels too high, so such a compound's gap is typically 0.6 to 1.1 eV too narrow, and can close."], "caution": "Some of these results are doubtful; see the notes after them.", "structure": {"cell": {"a": 8.174, "c": 10.265}, "sites": [["Cu", "9b", 0.1638, 0.8362, 0], ["V", "3a", 0, 0, 0.1662], ["Te", "9b", 0.1704, 0.8296, 0.2496], ["Se", "3a", 0, 0, 0.9379]], "relaxed_in": "r²SCAN", "starting_structure": "a calculated one from the Materials Project"}, "values": {"electron_frohlich_coupling": 0.261, "electron_polaron_binding_meV": 4.1, "electron_polaron_mass_m_e": 1.8, "hole_frohlich_coupling": 0.128, "hole_polaron_binding_meV": 2.0, "hole_polaron_mass_m_e": 0.42, "mean_longitudinal_polar_phonon_meV": 16}, "ground_state": {"method": "r²SCAN", "program": "dft", "energy_above_hull_meV_per_atom": 2, "magnetic_order": "none"}, "notes_on_the_results": {"notes": ["ε∞ is 9.57 and ε₀ is 10.2, and 1/ε∞ − 1/ε₀, as a mean over directions, is 0.00654. The longitudinal polar modes that screen most lie between 13 and 37 meV.", "Electrons, at the zone-boundary point k = (0.5, 0, 0.5): the conductivity mass is 1.7, and α uses ⟨√m⟩² = 1.8. Summed over the polar modes, α is 0.26, and with a mean phonon of 16 meV the length √(ħ/2mω) is 11.6 Å. The polaron is bound by 4.1 meV, and its mass is 1.8. Another valley at Γ, 0.07 eV further from the gap, is left out.", "Holes, at the zone-boundary point k = (0, 0, 1.5): the conductivity mass is 0.41, and α uses ⟨√m⟩² = 0.42. Summed over the polar modes, α is 0.13, and with a mean phonon of 16 meV the length √(ħ/2mω) is 23.9 Å. The polaron is bound by 2.0 meV, and its mass is 0.42.", "With so narrow a calculated gap, ε∞ and a light band's mass can be far off, and the polarons' values with them."]}, "run_times": {"this_property": ["r²SCAN DFPT Γ-point phonons, permittivity and Born charges with their ground state (8 atoms, 108 k-points, 256-point k-mesh for the density and further k-points of its own for the field's response): 55 s on 16 vCPUs (AMD EPYC).", "r²SCAN single point with band energies, 5 runs (8 atoms, 108 k-points): from 16 s (bands at 19 k-points) to 36 s (bands at 98 k-points) on 4 vCPUs (AMD EPYC), summing to 2.0 min.", "Together these used 23 vCPU-minutes."]}}